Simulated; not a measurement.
{"formula": "HfRhGe", "space_group": "P-62m", "property": "optical response and colour of a metal", "method": {"name": "r²SCAN", "program": "dft", "known_error": "In our tests on 21 metals, its reflectance near 633 nm missed the measured one by 4 percentage points in the median, but by 19 to 28 in copper, TiN and AuAl₂, and in an earlier test by 38 in VN."}, "notes": ["The spectrum is that of independent particles, without local fields or spin–orbit coupling. The free electrons' damping isn't calculated, but taken as 0.1 eV. The transitions between bands are smeared by 0.1 eV, and their lifetimes, which would smooth peaks and dips, are left out.", "A reflectance is a flat surface's at normal incidence, and the colour is that of its mirror reflection in daylight. They and ε are means over polarisations. The film is free-standing and has that mean ε, and the sunlight is AM1.5G. The sphere is far smaller than the wavelength, and a value for a range is a mean over photon energy.", "The lowest plasmon is taken as the first energy at which ε₁ rises through zero with an ε₂ under 2, or under 5 if that zero is sharp. The strongest peak of energy loss can lie far higher. Over 8 eV ε₁ often grazes zero, so the plasmon can be many eV wide, and another zero could have counted. Its energy hasn't been tested against measurement.", "The remaining notes are on the crystal's structure and ground state.", "A real form can lie above another if it is made at high pressure or temperature. DFT can also misrank two forms, as r²SCAN puts rutile above anatase, and hcp Co above bcc."], "caution": "The crystal's structure or ground state is in some doubt; see the notes after the results.", "values": {"unscreened_plasma_energy_of_free_electrons_eV": 2.84, "least_unscreened_plasma_energy_over_polarisations_eV": 2.32, "polarisation_of_plasmon_and_onset": "along c", "lowest_plasmon_eV": 19.14, "interband_onset_eV": null, "reflectance_percent": {"450 nm": 48, "550 nm": 47, "633 nm": 49, "650 nm": 49}, "permittivity_at_633_nm": {"ε1": 8.4, "ε2": 18}, "interband_ε2": {"0.5 eV": 40, "0.75 eV": 24, "1 eV": 18, "1.25 eV": 20, "1.5 eV": 23, "2 eV": 18, "3 eV": 18, "5 eV": 10}, "colour_CIELAB": {"L*": 74, "a*": 2, "b*": -1, "C*": 2}, "sunlight_absorbed_by_an_opaque_piece_percent": 49, "daylight_through_a_10_nm_film_percent": 24, "width_of_hyperbolic_range_eV": 0.0, "absorption_of_a_small_sphere_in_water_um2_per_um3": {"400 to 700 nm": 11, "700 to 1350 nm": 4.5}, "mean_interband_ε2_from_800_to_2500_nm": 24}, "structure": {"cell": {"a": 6.569, "c": 3.925}, "sites": [["Hf", "3f", 0.4261, 0, 0], ["Rh", "3g", 0.7522, 0, 0.5], ["Ge", "1a", 0, 0, 0], ["Ge", "2d", "1/3", "2/3", 0.5]], "relaxed_in": "r²SCAN", "starting_structure": "a calculated one from the Materials Project"}, "ground_state": {"method": "r²SCAN", "program": "dft", "energy_above_hull_meV_per_atom": 9, "magnetic_order": "none"}, "notes_on_the_results": {"notes": ["The free electrons' plasma energy is 2.84 eV (2.3 across c and 3.7 along c). The plasmon is given for light polarised along c, where the crystal conducts best. That polarisation's ε₁ first rises through zero at 1.01 eV, but with an ε₂ of 21 that is too damped to count as a plasmon. The lowest zero that is sharp, or has little loss, is the plasmon at 19.14 eV.", "For light polarised along c, the ε₂ of the transitions between bands is already over 1 at 0.3 eV, the lowest energy that is looked at, so no onset is given. A clear window, in which it stays under 1 just above the plasmon, is looked for only where the plasmon lies under 5 eV.", "At 633 nm, by axis, ε is 13 + 18i across c and −0.82 + 19i along c. Depending on the polarisation, it reflects 47% across c and 54% along c, a contrast of 7 points.", "The absorption of a small sphere of it in water has no strong, clear peak between 0.5 and 5 eV, but rises to 46 μm² per μm³ by 5 eV. The sphere's plasmon needs ε₁ near −3.5 and a small ε₂.", "From 3.29 eV to 3.88 eV, ε₁ is negative for one polarisation and positive for another, and that is the widest of several such stretches. But to count as hyperbolic it has to be larger in size than ε₂ in both, and no such range is 0.05 eV wide. Within that stretch it comes nearest at 3.56 eV, where ε is −2.7 + 15i across c and 3.9 + 12i along c.", "The remaining notes are on the crystal's structure and ground state.", "The crystal lies 9 meV per atom above another structure of this formula, one from the Materials Project in space group Pnma."]}, "run_times": {"this_property": ["r²SCAN single point with independent-particle optics (9 atoms, 539 k-points, 75 empty bands): 36 min on 4 vCPUs (AMD EPYC)."]}}